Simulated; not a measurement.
{"formula": "CsTl2Br2Cl", "space_group": "I4/mmm", "property": "refractive index and optical absorption", "method": {"name": "r²SCAN+rVV10 by independent particles, moved to HSE06's gap, without excitons, local fields, phonons or spin–orbit coupling", "program": "dft", "known_error": "In our tests on 54 crystals with direct gaps over 1.2 eV, it missed the refractive index measured below the gap by 3% on average, while Abbe numbers were about a quarter too high, and absorption near the edge was often only half the measured."}, "notes": ["If p, d or f levels of Tl form a band edge, spin–orbit coupling mixes them, which can shrink the spread between polarisations.", "The onsets share the error of HSE06's gap. In our tests on ten halides of Tl or Pb, HSE06 without spin–orbit coupling missed the measured gap by 0.3 eV on average, either way.", "In our tests on five halides of Tl or Pb, HSE06's gap with the coupling was 0.4 to 1.0 eV narrower than the measured one.", "Coordinates of k are in the reciprocal axes of the conventional cell.", "The remaining notes are on the crystal's structure and ground state.", "Without spin–orbit coupling, the gap in r²SCAN+rVV10 of a halide of Tl or Pb is typically about 10% too narrow.", "With spin–orbit coupling a gap in r²SCAN+rVV10 is usually too narrow, so it needn't be nearer the real one than the gap without."], "caution": "Some of these results are doubtful; see the notes after them.", "structure": {"cell": {"a": 4.735, "c": 20.169}, "sites": [["Cs", "2a", 0, 0, 0], ["Tl", "4e", 0, 0, 0.3358], ["Br", "4e", 0, 0, 0.1762], ["Cl", "2b", 0, 0, 0.5]], "relaxed_in": "r²SCAN+rVV10", "starting_structure": "a calculated one, made by putting other elements into a structure from the Materials Project or the Crystallography Open Database and relaxing it with the learned potential PET-OMat"}, "values": {"refractive_index_at_long_wavelengths": 1.98, "electronic_permittivity": 3.9, "refractive_index_at_589_nm": 2.06, "refractive_index_at_589_nm_by_polarisation": {"across c": 2.08, "along c": 2.02}, "birefringence_at_long_wavelengths": 0.039, "birefringence_at_589_nm": 0.06, "abbe_number": 16, "onset_of_direct_absorption_at_1_per_μm_eV": 3.55, "onset_above_band_gap_eV": 0.02, "onset_of_direct_absorption_at_10_per_μm_eV": 4.2, "direct_absorption_at_589_nm_per_μm": 0, "efficiency_of_an_ideal_solar_cell_0.5_μm_thick_by_direct_absorption_percent": 1.1}, "ground_state": {"method": "r²SCAN+rVV10", "program": "dft", "energy_above_hull_meV_per_atom": 46, "magnetic_order": "none"}, "notes_on_the_results": {"notes": ["Every transition is moved up by 0.47 eV, which makes the least direct gap 3.55 eV, as in HSE06. That is also its band gap, to within 0.02 eV.", "The transition across r²SCAN+rVV10's least direct gap, at a point near k = (0.51, 0, 0.17), is allowed: its Kane energy 2|p|²/m is 1.68 eV, as a mean over polarisations (2.5 across c and 0.04 along c).", "Some polarisation reaches 1 per μm at 3.55 eV, and at 3.85 eV all of them do, a spread of 0.30 eV. By axis, it is first reached at 3.55 eV across c and 3.85 eV along c.", "Up to 11 eV, the mean ε₂, smoothed by 0.1 eV, has peaks of 7.4 at 5.7 eV, 2.9 at 9.0 eV and 3.2 at 10.3 eV.", "Spin–orbit coupling, which is left out, narrows the least direct gap by 0.31 eV, and may move the onsets by as much."]}, "run_times": {"this_property": ["HSE06 single point with band energies (6 atoms, 25 k-points, bands at 3 k-points): 8 s on 16 vCPUs (Intel Xeon).", "r²SCAN+rVV10 single point with independent-particle optics (6 atoms, 72 k-points, 67 bands, k·p interpolation between the k-points): 29 s on 4 vCPUs (Intel Xeon).", "r²SCAN+rVV10 single point with independent-particle optics (6 atoms, 72 k-points, 1 k-point for the optics, 16 empty bands): 16 s on 4 vCPUs (Intel Xeon).", "Together these used 5.1 vCPU-minutes."]}}